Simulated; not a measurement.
{"formula": "Mo2NiB2", "space_group": "Immm", "property": "surface energy and work function", "of": {"face": "(0 0 1)", "terminations": ["half a plane of Mo, with Mo at 0.71 Å beneath it as cut", "half a plane of Mo, with NiB2 at 1.41 Å beneath it as cut"]}, "method": {"name": "r²SCAN on a slab", "program": "dft", "known_error": "In our r²SCAN tests, work functions were 0.2 eV too low on average and up to 0.7 (37 faces of 16 crystals), and five elements' mean surface energies within 21% of measurement; compounds' are untested."}, "notes": ["The slab has no spin, so any moment that Ni would take up at the face is left out.", "The surface stress is rough: in our test on one face of a metal, it went from 0.8 to 1.9 N/m with the mesh and the thickness.", "The cut leaves half of one plane on each side, and a face that ends in a whole plane can have very different values.", "The slab's two sides differ, so its energy and stress are their means, and any pair of numbers is in the order of the terminations.", "The slab is bare and stoichiometric. A learned potential (PET-OMat) chose its cut and starting positions, from which r²SCAN relaxed it, with its middle held. A reconstruction may have been missed, and no other thickness was tried."], "structure": {"cell": {"a": 3.178, "b": 4.54, "c": 7.079}, "sites": [["Mo", "4i", 0, 0, 0.3004], ["Ni", "2b", 0, 0.5, 0.5], ["B", "4g", 0, 0.297, 0]], "relaxed_in": "r²SCAN", "starting_structure": "a measured one from the Crystallography Open Database", "slab": {"atoms": 40, "thickness_A": 14.2, "surface_cell": {"a": 3.18, "b": 9.08, "gamma": 90.0}}}, "values": {"mean_surface_energy_J_per_m2": 3.83, "work_function_eV": [4.5, 3.57], "mean_tensile_surface_stress_averaged_over_directions_N_per_m": 2.4, "outer_atoms_move_out_from_slab_middle_A": [{"Mo": -0.21}, {"Mo": -0.2}]}, "ground_state": {"method": "r²SCAN", "program": "dft", "energy_above_hull_meV_per_atom": 0, "magnetic_order": "none"}, "notes_on_the_results": {"notes": ["The cut breaks 34.7 Mo–B (2.32 to 2.52 Å), 27.7 Mo–Ni (2.65 to 2.67 Å) and 17.3 Mo–Mo (2.83 to 2.86 Å) bonds per nm², for the two new faces together.", "Another cut of this face gives 3.65 J/m², as the mean of its two sides."]}, "run_times": {"this_property": ["The learned potential PET-OMat, first guess at the structure, which DFT may not use (5 atoms): 8 s on 4 vCPUs (Intel Xeon).", "The learned potential PET-OMat, screening and relaxations of candidate slabs, 3 runs (at most 112 atoms): from 37 s (1 face) to 1.9 min (12 faces) on 16 vCPUs (AMD EPYC), summing to 3.2 min.", "r²SCAN relaxation in a fixed cell, 5 runs (cell with vacuum, 5 steps): from 23 s (20 atoms, 96 k-points) to 68 s (40 atoms, 60 k-points) on 16 vCPUs, summing to 4.2 min.", "r²SCAN single point, 5 runs: from 34 s (10 atoms, 2,023 k-points) to 3.3 min (30 atoms, 130 k-points, cell with vacuum) on 4 vCPUs, summing to 9.4 min.", "r²SCAN single point, 5 runs: from 7 s (5 atoms, 17×17×17 k-mesh) to 48 s (40 atoms, 102 k-points, cell with vacuum) on 16 vCPUs (AMD EPYC), summing to 2.5 min.", "Together these used 3.3 vCPU-hours.", "These runs were for 5 cuts of its faces together."]}}